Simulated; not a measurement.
{"subject": "Diffusion of one Sb adatom on Re(0001)", "series": ["Adatoms on Re(0001), in which the adatom changes", "Sb adatoms on metals' close-packed faces, in which the substrate's metal changes"], "substrate": "The cell has Re₆₄ and one adatom, in 11.01 × 11.01 Å at 60°, and is 22.2 Å high. It was cut from the hcp crystal (a = 2.752 Å in r²SCAN+rVV10, and r²SCAN+rVV10's c/a of 1.618), with close-packed rows along x, and its lowest 32 atoms are held. The clean slab was relaxed in each semilocal method, also from one random shake, which found nothing lower by over 0.02 eV. No other reconstruction was tried, whatever the real face does.", "method": {"r²SCAN+rVV10": "Plane-wave PAW in the DFT code, with a cutoff of 450 eV (the middle of a smooth one), 3 × 3 k-points centred on Γ, Gaussian smearing of 0.15 eV extrapolated to zero, and a dipole correction. Sites and saddles were run without spin, unless a test of each found a lower magnetic state. Each site and saddle is converged to 0.03 eV/Å on DFT's own forces, and each saddle's DFT curvature along its path is negative or nearly zero, unless a doubt says otherwise. Forces had an SCF tolerance of 1e-6 eV an atom, which is looser than the default. Each energy had the default, and the program's search for lower electronic states.", "PBEsol": "Converged in the same way at its own lattice constant (-0.0%), with a cutoff of 420 eV. Its points began at r²SCAN+rVV10's, and it had no search of its own for other sites or paths.", "RPBE": "Converged in the same way at its own lattice constant (+1.2%), with a cutoff of 420 eV. Its points began at r²SCAN+rVV10's, and it had no search of its own for other sites or paths.", "search": "The learned potential PET-MAD-S v1.6.0, corrected to this case's 14 r²SCAN+rVV10 points, proposed the structures. From 6 unlike places it found 2 sites and traced 2 paths between sites, and 4 exchanges with one surface atom, of which DFT followed the lowest if it came within about 0.6 eV of the hops. Every energy here is DFT's, but which sites a saddle joins, and the stability of each point in other directions, rest on that corrected potential. An exchange that DFT didn't follow can still end far below the adatom's lowest site.", "left_out": "The energies have no zero-point or thermal part, and no spin–orbit coupling. The cell is neutral, and the surface has no defects but those named."}, "known_errors": ["Against 87 measured barriers on flat faces, mostly of metals, r²SCAN+rVV10's median error is 26% (0.08 eV), more often too high than too low, which misses our mark of 20%. Between cases that share an adatom or a substrate and differ by over 0.1 eV, it has the right order in 169 of 186 pairs, with a mean error of 47% of the mean difference. The measurements have errors too, and those of different laboratories sometimes differ severalfold. On the 67 that all three have, the median errors are 25% in r²SCAN+rVV10, 26% in PBEsol and 19% in RPBE.", "Against 26 measured adsorption energies of metal atoms, nearly all on metals, r²SCAN+rVV10's median error is 26% (0.53 eV; always guessing the measured median gives 15%), and it binds too strongly in 21. That misses our mark of 10%.", "A harder search from other starts, begun on another potential, was made for 24 random cases of this sort. It changed none of 31 barriers by over 0.03 eV, and 2 more had a value in only one of the searches. Rearranged structures are only met by chance, and it met one over 0.1 eV below the usual search's lowest in 1 of those cases. In one its lowest site was 1.6 eV (20%) higher.", "In 15 random cases on flat metals, two more layers with a finer k-mesh and more vacuum changed barriers by a mean of 0.01 eV (2% of their mean size) and at most 0.03 eV, and adsorption energies by a mean of 0.04 eV (1% or less of their mean size) and at most 0.14 eV. In 1 case the larger cell gave no barrier. In one more the two cells' lowest sites were unlike structures, 2.8 eV apart.", "In 11 random cases on flat metals, a wider cell changed barriers by a mean of 0.01 eV (3% of their mean size) and at most 0.07 eV, and adsorption energies by a mean of 0.04 eV (1% of their mean size) and at most 0.11 eV. In one more the two cells' lowest sites were unlike structures, 1.1 eV apart."], "meanings": "An adsorption energy is from the clean slab and the free atom, and is negative where the atom binds. A barrier for hopping is the highest saddle on the lowest route that was found from the adatom's lowest site to a copy of it, less that site's energy. A structure counts as rearranged, and not as a site, if an atom of the slab has left its place, or if the adatom lies over 2 Å below where it would touch the slab from above (by covalent radii).", "energies_eV": {"barrier for hopping, in the easiest direction": {"r²SCAN+rVV10": 0.145, "PBEsol": 0.12, "RPBE": 0.118}, "adsorption energy": {"r²SCAN+rVV10": -4.281, "PBEsol": -4.457, "RPBE": -3.528}}, "agreement_between_methods": ["The barrier for hopping spans 0.027 eV among these 3 methods, or 21% of their mean size.", "The adsorption energy spans 0.929 eV among these 3 methods, or 23% of their mean size.", "They agree on the sign of each energy that more than one of them gives."], "rates_per_second": {"about": "At 25, 100, 250 and 400 °C, for crossing one copy of that saddle from the site that its barrier counts from, by transition-state theory with no tunnelling or recrossing. Every method takes r²SCAN+rVV10's prefactors, which treat the adatom alone, on a held slab, as a quantum harmonic oscillator. The prefactors haven't been checked against measurements, and an error of 0.1 eV in a barrier changes a rate 49-fold at 25 °C and 5.6-fold at 400 °C.", "hopping, in the easiest direction": {"prefactor": "1.4e12, 1.4e12, 1.4e12, 1.4e12 (from vibrations of 2.0, 2.0 and 5.2 THz at the site, and 2.9 and 5.2 THz across the saddle)", "note": "The barrier is under 3 kT from 250 °C in PBEsol and RPBE, and from 400 °C in r²SCAN+rVV10. The motion is then no longer by separate hops, and the rate is only a scale.", "r²SCAN+rVV10": "4.9e9, 1.5e10, 5.6e10, 1.1e11", "PBEsol": "1.3e10, 3.3e10, 9.7e10, 1.7e11", "RPBE": "1.4e10, 3.5e10, 1.0e11, 1.8e11", "fastest_over_slowest": "2.9, 2.3, 1.8, 1.6"}}, "routes_in_r²SCAN+rVV10": {"barrier for hopping, in the easiest direction": "Routes of this height span the whole plane. On the corrected potential one of them has 2 moves, of 1.6 and 1.6 Å, and advances by (-1.4, -2.4) Å."}, "sites_and_saddles_in_r²SCAN+rVV10": {"lowest site": {"place": "an fcc hollow (above no atom of the second layer)", "nearest_neighbours_A": "3 Re at 2.72", "height_over_the_clean_slab's_outermost_atom_A": 2.26, "most_displaced_atom_of_the_slab": "Re, by 0.11 Å", "adatom's_Bader_charge_e": 0.02, "adatom's_Hirshfeld_moment_muB": 0.0, "change_in_the_work_function_eV": -0.1, "atoms_around_the_adatom_A": "Sb 0.00 0.00 0.00; Re 1.42 0.82 -2.17; Re 0.00 -1.64 -2.17; Re -1.42 0.82 -2.17; Re 2.75 -1.59 -2.29; Re 0.00 3.17 -2.29; Re -2.75 -1.59 -2.29"}, "saddle of the hop": {"energy_over_the_lowest_site_eV": 0.145, "place": "0.3 Å from a bridge", "nearest_neighbours_A": "2 Re at 2.64, 1 Re at 3.05", "height_over_the_clean_slab's_outermost_atom_A": 2.23, "most_displaced_atom_of_the_slab": "Re, by 0.11 Å", "adatom's_Bader_charge_e": 0.01, "adatom's_Hirshfeld_moment_muB": 0.0, "change_in_the_work_function_eV": -0.11, "adatom's_rough_share_of_the_motion_along_the_path": 0.96, "atoms_around_the_adatom_A": "Sb 0.00 0.00 0.00; Re 0.47 1.43 -2.17; Re -1.00 -1.12 -2.17; Re 1.83 -1.06 -2.20; Re -2.30 1.33 -2.20; Re 0.43 -3.43 -2.24; Re 3.18 1.34 -2.24"}, "other site 1": {"energy_over_the_lowest_site_eV": 0.116, "place": "an hcp hollow (above an atom of the second layer)", "nearest_neighbours_A": "3 Re at 2.72", "height_over_the_clean_slab's_outermost_atom_A": 2.2, "most_displaced_atom_of_the_slab": "Re, by 0.10 Å", "adatom's_Bader_charge_e": -0.01, "adatom's_Hirshfeld_moment_muB": 0.0, "change_in_the_work_function_eV": -0.07, "atoms_around_the_adatom_A": "Sb 0.00 0.00 0.00; Re -1.44 -0.84 -2.14; Re 0.00 1.67 -2.14; Re 1.45 -0.84 -2.14; Re -2.74 1.58 -2.20; Re 0.00 -3.17 -2.20; Re 2.75 1.58 -2.20"}}, "clean_surface": {"work_function_eV": {"r²SCAN+rVV10": 5.11, "PBEsol": 5.07, "RPBE": 4.8}, "top_layer's_d_band_centre_from_the_Fermi_level_eV": {"r²SCAN+rVV10": {"Re": -0.39}}}, "free_atom": {"moment_muB": {"r²SCAN+rVV10": 3.0, "PBEsol": 3.0, "RPBE": 3.0}}, "run_times": ["r²SCAN+rVV10 relaxation of a bulk metal in the DFT code (2 atoms): 15 s on 8 vCPUs (AMD EPYC).", "r²SCAN+rVV10 relaxation of a clean slab (64 atoms): 492 s on 16 vCPUs (AMD EPYC).", "search for sites and paths on the learned potential PET-MAD-S v1.6.0 (65 atoms): 174 s on 8 vCPUs (AMD EPYC).", "r²SCAN+rVV10 single points that steer the search in the DFT code, 2 runs (65 atoms): 14 to 18 s each on one H100.", "search for sites and paths on the learned potential PET-MAD-S v1.6.0, corrected to the DFT points so far, 3 runs (65 atoms): 93 to 222 s each on 8 vCPUs (AMD EPYC, Intel Xeon).", "r²SCAN+rVV10 points that settle a minimum, and its search for lower states, in the DFT code, 2 runs (65 atoms): 42 to 44 s each on one H100.", "r²SCAN+rVV10 points that settle a saddle, and its search for lower states, in the DFT code (65 atoms): 45 s on one H100.", "r²SCAN+rVV10 single point of a clean slab, with the search for lower states, in the DFT code (64 atoms): 367 s on 16 vCPUs (AMD EPYC).", "r²SCAN+rVV10 states of a free atom in the DFT code (1 atoms): 40 s on 8 vCPUs (AMD EPYC).", "r²SCAN+rVV10 single points for the adatom's vibrations in the DFT code, 2 runs (65 atoms): 23 to 24 s each on one H100.", "PBEsol relaxation of a bulk metal in the DFT code (2 atoms): 9 s on 8 vCPUs (AMD EPYC).", "PBEsol relaxation of a clean slab, 2 runs (64 atoms): 19 to 189 s each on 16 vCPUs (AMD EPYC).", "PBEsol single point of a clean slab, with the search for lower states, in the DFT code (64 atoms): 184 s on 16 vCPUs (AMD EPYC).", "PBEsol states of a free atom in the DFT code (1 atoms): 12 s on 8 vCPUs (AMD EPYC).", "PBEsol points that settle a minimum, and its search for lower states, in the DFT code, 2 runs (65 atoms): 33 to 47 s each on one H100.", "PBEsol points that settle a saddle, and its search for lower states, in the DFT code (65 atoms): 62 s on one H100.", "RPBE relaxation of a bulk metal in the DFT code (2 atoms): 8 s on 8 vCPUs (AMD EPYC).", "RPBE relaxation of a clean slab, 2 runs (64 atoms): 14 to 177 s each on 16 vCPUs (AMD EPYC).", "RPBE single point of a clean slab, with the search for lower states, in the DFT code (64 atoms): 188 s on 16 vCPUs (AMD EPYC).", "RPBE states of a free atom in the DFT code (1 atoms): 14 s on 8 vCPUs (AMD EPYC).", "RPBE points that settle a minimum, and its search for lower states, in the DFT code, 2 runs (65 atoms): 27 to 47 s each on one H100.", "RPBE points that settle a saddle, and its search for lower states, in the DFT code (65 atoms): 36 s on one H100."]}